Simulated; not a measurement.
{"formula": "GdCuSnSe3", "space_group": "Cmcm", "property": "magnetic ground state among collinear orders", "method": {"name": "r²SCAN", "program": "dft", "known_error": "On compounds whose moments are Gd's in our tests, it told rightly whether a magnet has a net moment or is an antiferromagnet in 74 of 88, and gave a net moment to 14 of the 68 antiferromagnets. Its competing phases and elements may have used any of our builds. Put on one zero, their energies agreed within 0.13 meV per atom in nine of ten, but about one magnetic run in fifty ended in another state."}, "notes": ["The moments are spins alone, and a site's is that within a sphere whose radius is about 0.4 of its atom's shortest bond.", "The values with spin–orbit coupling rest on a further run, with no atom moved and the spins started along c. All the others leave it out.", "The gap in r²SCAN is typically 20 to 30% too narrow, by our tests."], "caution": "Some of these results are doubtful; see the notes after them.", "structure": {"cell": {"a": 4.034, "b": 13.444, "c": 10.69}, "sites": [["Gd", "4a", 0, 0, 0], ["Cu", "4c", 0, 0.472, 0.25], ["Sn", "4c", 0, 0.763, 0.25], ["Se", "4c", 0, 0.0821, 0.25], ["Se", "8f", 0, 0.3576, 0.0725]], "relaxed_in": "r²SCAN", "starting_structure": "a calculated one from the Open Quantum Materials Database"}, "values": {"magnetic_order": "antiferromagnetic", "kind_of_order_is_decided_in_this_method": true, "net_moment_μB_per_formula_unit": 0.0, "site_moments_μB": {"Gd": [6.99, -6.99]}, "with_spin_orbit": {"sizes_of_spin_moments_μB": {"Gd": 6.96}}, "without_it_on_the_same_k_points": {"sizes_of_spin_moments_μB": {"Gd": 6.99}}, "list_of_orders": [{"order": "the ground state's order (spins opposed in none of the Gd–Gd pairs at 4.03 Å, all at 5.35 Å and none at 7.02 Å)", "energy_meV_per_magnetic_atom": -1.3}, {"order": "spins opposed in none of the Gd–Gd pairs at 4.03 Å, all at 5.35 Å and all at 7.02 Å", "energy_meV_per_magnetic_atom": -1.0}, {"order": "spins opposed in none of the Gd–Gd pairs at 4.03 Å, half at 5.35 Å and all at 7.02 Å", "energy_meV_per_magnetic_atom": -0.9}, {"order": "spins opposed in none of the Gd–Gd pairs at 4.03 Å, half at 5.35 Å and none at 7.02 Å", "energy_meV_per_magnetic_atom": -0.8}, {"order": "spins opposed in all of the Gd–Gd pairs at 4.03 Å, all at 5.35 Å and half at 7.02 Å", "energy_meV_per_magnetic_atom": -0.8}, {"order": "parallel spins", "energy_meV_per_magnetic_atom": 0}]}, "ground_state": {"method": "r²SCAN", "program": "dft", "energy_above_hull_meV_per_atom": 43}, "notes_on_the_results": {"notes": ["By their coarse meshes of k-points, the list's energies can be several meV off.", "Spins are parallel out to 4.03 Å, and opposed in all of the Gd–Gd pairs at 5.35 Å and in all at 6.70 Å. The spins form alternating (001) layers, 5.3 Å apart.", "This is the lowest state found from nine collinear starts. The list's distances and energies, per Gd, are from rougher runs with fewer k-points, on the structure relaxed from parallel spins. With the full k-points, and relaxed only where that promised a gain, this state lies 0.8 meV per Gd below parallel spins. Relaxing this order promised next to no gain, so its structure is the one to which the parallel start relaxed. The list leaves out further states, from −0.5 up."]}}